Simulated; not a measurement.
{"formula": "Cm5Re2O12", "space_group": "C2/m", "property": "relaxed structure and formation energy", "method": {"name": "r²SCAN", "program": "dft", "known_error": "On compounds of Pa to Cm in our tests, with or without rVV10, it missed over 50 measured formation enthalpies by 0.07 to 0.08 eV per atom and 147 volumes by 2.2% on average."}, "notes": ["DFT took every step of the relaxation. No distortion of lower symmetry was looked for, except any that an order of spins or orbitals brings, so the crystal may be unstable against one.", "The values with spin–orbit coupling rest on a further run, with no atom moved and the spins started along c. All the others leave it out. With Pa to Cm we haven't tested the coupling's effect on the formation energy against measurement, and it can differ much between functionals and between programs.", "The hull is built from a list of measured and predicted phases of these elements, in the same method. Most of those were relaxed by a learned potential and then loosely by DFT, which in a few left the potential's cell as it was.", "In our tests the cohesive energies of 22 transition metals missed by 0.4 eV per atom on average, and a compound carries its elements' errors in proportion.", "In our tests the cohesive energies of Th to Cm missed by up to 1 eV per atom.", "The density takes Cm's mass number as 247.", "A label such as Cm1 counts that element's sites, in the structure's order.", "Our list of phases has no other structure of this formula, so none was compared.", "Nearly all the compounds of Cm from which the hull is built are copies of like elements' compounds, so a missing competing phase is likelier than usual.", "Curium has no stable isotope, so this crystal is radioactive.", "Its gap is called direct or indirect in the zone of the magnetic cell, which is twice as large as the crystal's primitive cell and folds its bands.", "The magnetic orders were compared without spin–orbit coupling, which is strong on Re, and can change which is lowest.", "r²SCAN can choose the wrong magnetic order, or give one to a crystal that really has none."], "caution": "Some of these results are doubtful; see the notes after them.", "structure": {"cell": {"a": 12.774, "b": 5.713, "c": 7.74, "beta": 107.87}, "sites": [["Cm", "2a", 0, 0, 0], ["Cm", "4i", 0.3064, 0, 0.1439], ["Cm", "4i", 0.3129, 0, 0.67], ["Re", "4h", 0, 0.2154, 0.5], ["O", "4i", 0.0005, 0, 0.7005], ["O", "4i", 0.499, 0, 0.3323], ["O", "8j", 0.1555, 0.2522, 0.0766], ["O", "8j", 0.1602, 0.2482, 0.5796]], "relaxed_in": "r²SCAN", "before_relaxation": {"source": "a guess, made by putting other elements into another crystal's structure, with its cell estimated from like compounds, by learned potentials and a fit to DFT's volumes", "space_group": "C2/m", "cell": {"a": 12.67, "b": 5.736, "c": 7.747, "beta": 107.93}, "sites": [["Cm", "2a", 0, 0, 0], ["Cm", "4i", 0.3057, 0, 0.1427], ["Cm", "4i", 0.3129, 0, 0.6714], ["Re", "4h", 0, 0.2132, 0.5], ["O", "4i", 0.0009, 0, 0.7029], ["O", "4i", 0.499, 0, 0.3298], ["O", "8j", 0.1547, 0.2518, 0.0756], ["O", "8j", 0.1618, 0.2503, 0.5811]]}}, "values": {"formation_energy_eV_per_atom": -2.958, "energy_above_hull_meV_per_atom": 6, "cohesive_energy_eV_per_atom": 6.54, "band_gap_eV": 0.28, "gap_is_direct": false, "least_direct_gap_eV": 0.31, "density_g_per_cm3": 11.12, "volume_Å3_per_atom": 14.15, "magnetic_order": "antiferromagnetic", "kind_of_order_is_decided_in_this_method": false, "net_moment_μB_per_formula_unit": 0.0, "formation_energy_with_spin_orbit_eV_per_atom": -2.934, "band_gap_with_spin_orbit_eV": 0.27, "dimensions_of_bonding": 3, "is_polar": false, "nearest_neighbours_Å": {"Re–O": 1.96, "Cm–O": 2.32}, "neighbours": {"Cm1": "6 O (2 at 2.32 and 4 at 2.38 Å) [CmO₆ octahedron, angles 75 to 105°]", "Cm2 and Cm3": "7 O at 2.33 to 2.52 Å", "Re": "6 O (2 at 1.96, 2 at 1.98 and 2 at 2.08 Å) and 1 Re at 2.46 Å [ReO₆ octahedron, angles 77 to 103°]", "O1": "2 Re at 1.98 Å (77° apart) and 1 Cm at 2.32 Å", "O2": "2 Re at 2.08 Å (103° apart) and 2 Cm at 2.41 and 2.44 Å", "O3": "4 Cm (1 at 2.33, 1 at 2.35 and 2 at 2.38 Å)", "O4": "1 Re at 1.96 Å and 3 Cm (1 at 2.34, 1 at 2.50 and 1 at 2.52 Å)"}, "shortest_distances_of_other_pairs_Å": {"Cm–Re": 3.47, "Cm–Cm": 3.64}}, "notes_on_the_results": {"notes": ["Through its 6 O, Cm1 shares edges with 2 Cm, and corners with 8 Cm (Cm–O–Cm 119 to 121°) and 4 Re. Through its 7 O, Cm2 shares edges with 7 Cm and 2 Re, and corners with 3 Cm. Through its 7 O, Cm3 shares edges with 6 Cm and 2 Re, and corners with 3 Cm and 2 Re. Through its 6 O, Re shares edges with 4 Cm and 2 Re, and corners with 4 Cm.", "The formation energy is relative to antiferromagnetic distorted double hcp Cm, hcp Re and O₂ molecules.", "The relaxed crystal is itself among the listed phases, one built by analogy with a form of Tb₅Re₂O₁₂.", "The magnetic order is undecided, since the lowest states are too close to rank with confidence.", "Spin–orbit coupling changes the gap by at most a third, and on average narrows the direct gaps by under a third of the least one, so the bands are taken not to be inverted by it. Its band edges weren't searched for again with spin–orbit coupling, so its gap with that may be too wide.", "Without a U, the gap in r²SCAN of a compound with moments on an open d shell can be several times too narrow.", "The lowest mixture of other formulas isn't listed, since one of its compounds is held out so that predictions can be checked on it. It counts in the hull as any other does."]}, "run_times": {"relaxation_and_ground_state": ["r²SCAN single point, 2 runs (19 atoms, 36 k-points, spin-polarised): 57 s to 1.9 min each on 4 vCPUs (Intel Xeon).", "r²SCAN single point, 37 runs (spin-polarised): from 18 s (19 atoms, 100 k-points, light settings) to 4.0 min (38 atoms, 80 k-points) on 16 vCPUs, summing to 32 min.", "r²SCAN relaxation, 3 runs (spin-polarised): from 4.4 min (19 atoms, 180 k-points, 6 steps) to 7.3 min (38 atoms, 45 k-points, 6 steps) on 16 vCPUs (Intel Xeon), summing to 18 min.", "r²SCAN single point with band energies, 3 runs (38 atoms, spin-polarised): from 3.5 min (36 k-points, bands at 14 k-points) to 5.3 min (80 k-points, bands at 30 k-points) on 16 vCPUs, summing to 13 min.", "r²SCAN+SOC single point with band energies (38 atoms, 36 k-points, bands at 14 k-points): 24 min on 16 vCPUs (Intel Xeon).", "Together these used 24 vCPU-hours."]}}